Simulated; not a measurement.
{"formula": "Ca2Pd2Ag", "space_group": "Immm", "property": "phonon-limited electrical resistivity", "method": {"name": "Harmonic phonons and their coupling to the electrons by linear response in r²SCAN, without spin–orbit coupling, and then the Boltzmann equation, whose result our own script scales to the converged plasma energy", "program": "dft", "known_error": "In our tests it gave 0.35 to 1.6 times the measured resistivities of 37 compounds, and typically 0.85 times."}, "notes": ["The mesh of phonons stands for a supercell 12 Å wide. The electrons' smearing of 0.4 eV, with which the phonons were calculated, can hide a weak charge-density wave. For the sums over the Fermi surface, the phonons and their coupling were interpolated onto a much denser mesh.", "The resistivity that is given without an axis is the inverse of the conductivity's mean over directions, the mean free path is a mean too, and the plasma energy a root mean square.", "In our tests on 20 superconductors, λ in r²SCAN was typically 1.5 times the value inferred from experiment."], "caution": "Some of these results are doubtful; see the notes after them.", "structure": {"cell": {"a": 4.475, "b": 5.787, "c": 8.421}, "sites": [["Ca", "4i", 0, 0, 0.2975], ["Pd", "4g", 0, 0.2689, 0], ["Ag", "2b", 0, 0.5, 0.5]], "relaxed_in": "r²SCAN", "starting_structure": "a calculated one from the Materials Project"}, "values": {"resistivity_300K_microohm_cm": 7.2, "resistivity_by_axis_300K_microohm_cm": {"a": 6.8, "b": 5.9, "c": 9.7}, "resistivity_rise_300K_percent_per_K": 0.35, "resistivity_77K_microohm_cm": 1.4, "resistivity_of_8nm_wire_along_best_of_three_axes_300K_microohm_cm": 22, "current_weighted_mean_free_path_300K_nm": 25, "drude_lifetime_300K_fs": 30, "electronic_thermal_conductivity_by_wiedemann_franz_300K_W_per_m_K": 100, "plasma_energy_eV": 4.8, "plasma_energy_by_axis_eV": {"a": 4.9, "b": 5.2, "c": 4.2}, "root_mean_square_fermi_speed_1e6_m_per_s": 0.8, "states_of_both_spins_at_fermi_level_per_eV_per_atom": 0.3, "electron_phonon_coupling_lambda": 0.15, "transport_electron_phonon_coupling": 0.14, "phonon_energy_below_which_half_of_the_transport_coupling_lies_meV": 9.7, "phonon_energy_below_which_half_of_the_resistivity_at_77K_lies_meV": 8.6}, "ground_state": {"method": "r²SCAN", "program": "dft", "energy_above_hull_meV_per_atom": 0, "magnetic_order": "none"}, "notes_on_the_results": {"notes": ["In μΩ cm, the resistivity is 1207 times the transport coupling, λ_tr, over the square of the plasma energy in eV, times 0.98 for how fully 300 K excites the phonons, and times 0.98 for the rest: the current favours the states that scatter least, and the bands change within kT of the Fermi level. The rise with temperature and the value at 77 K are by Ziman's formula, which at 77 K lay 10 to 80% above the full Boltzmann equation in our tests.", "The wire is a square one along b, the best of three directions at right angles, whose walls scatter every electron diffusely. Wires in other directions may differ: in our two tests on cubic metals, they gave up to 7% more in NiAl, and about twice as much in ReO₃.", "The mean free path isn't scaled to the converged plasma energy, and its convergence with the mesh for the Fermi surface wasn't checked. With an eighth of the points on the mesh for the Fermi surface, the resistivity comes out within 1%, and the wire's differs by 1%. The full mesh's density of states is within 3% of the converged one. The phonons' own mesh wasn't refined. At q = (0, 0.5, 0.5) and q = (0.5, 0, 0.5) in the reciprocal axes of the cell that is given, where a distortion would double the primitive cell, the phonons are merely interpolated, so an instability there could be missed."]}, "run_times": {"this_property": ["r²SCAN single point, 2 runs (5 atoms): 5 s (75 k-points) and 15 s (864 k-points) on 4 vCPUs (AMD EPYC).", "r²SCAN relaxation (5 atoms, 432 k-points, 2 steps): 14 s on 4 vCPUs (AMD EPYC).", "r²SCAN DFPT electron–phonon coupling with its ground state, Boltzmann resistivity and Eliashberg equations (5 atoms, 432 k-points, 16-point q-mesh, 8,192-point fine k- and q-mesh): 32 min on 60 vCPUs (AMD EPYC).", "Together these used 32 vCPU-hours."]}}